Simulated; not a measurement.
{"film": "amorphous In–Ga–Zn oxide (In:Ga:Zn = 1:1:2)", "defect": "an oxygen vacancy", "method": "Plane-wave PAW DFT in VASP 6.6.1, with the potentials In_d, Ga_d_GW, Zn, O and H, at 450 eV, in a periodic amorphous cell of about 72 metal atoms, made self-consistent at the one k-point (¼, ¼, ¼). Each run begins with a rough one in PBEsol, which in a charged cell gives a BRMIX warning, as it starts from neutral atoms. Every run is a single point at a structure that r²SCAN relaxed in our DFT code, in a cell that a learned potential had quenched. A defect's structure is a minimum from a search about one site. It needn't be the lowest there, nor its charge the stable one. The cell has one defect for about 100 O, and a uniform background cancels any charge. Its O are matched to the perfect film's by the least movement, which also names any vacant site, and a distance from the defect is from the nearest of that site and its H. r²SCAN and LAK are meta-GGAs, and HSE06 is a screened hybrid. A shift is a core electron's binding energy, as XPS sees it, less its element's mean in the perfect cell. An initial-state shift has no hole, and is that of the depth of r²SCAN's 1s level, for the metals too. A shift with the hole comes from the cost in total energy of taking an electron from one atom's O 1s, In 3d, Ga 2p or Zn 2p shell and out of the cell, while the valence electrons relax, without spin, and the atoms and the other core electrons are held. That cost less the 1s level's depth is set against its mean over eight O, or two atoms of that metal, drawn at random from the perfect cell, and the difference is added to the initial-state shift. A defect's cell is aligned with the perfect one on the levels of the half of the atoms that lie furthest from the defect. The atoms described are any hydroxyl's O, the nearest metal to any H on metal and, where electrons are trapped, the nearby metal or pair of metals whose spheres gain most s electrons in r²SCAN. Beside an H, those must also match the metals that hold the electrons in our DFT code. If that leaves no O or no metal, the most changed one is added, which is that within 4 Å whose 1s level the defect moves most, up or down. In, Ga and Zn count as bonded to O within 2.65, 2.35 and 2.5 Å, and to H within 2.45, 2.2 and 2.25, and H to O within 1.3.", "film's_making": "The film is modelled by 8 cubic, periodic and stoichiometric cells of 162 atoms, with no surface and no hydrogen of their own. A learned potential cooled each from a melt, at 30 K/ps from 1,900 to 700 K, at no pressure. Most compositions were cooled more slowly, but those like this one then tend to crystallise. r²SCAN relaxed the cells to zero pressure, though a cube keeps a shear stress of about 1 GPa, and aged them: it put a vacancy (neutral, and +2) or a proton at each O, or a hydride beside each metal atom, relaxed, undid that and relaxed again, and kept any form that was over 0.04 eV lower with no O–O or metal–metal bond. A wider search can still find lower ones. A sputtered or ALD film isn't made so, and its structure may differ.", "known_errors": "An initial-state shift can have the wrong sign beside a defect: in our first 450 or so defects, r²SCAN's hole added 0.4 to 1.0 eV at a hydroxyl, and took 0.3 to 1.0 eV from a metal with trapped electrons, 0.2 ± 0.1 from a hydride's metal and 0.1 ± 0.2 from an O beside a vacancy. Beside a charged defect that was alone, with no free carriers, the shifts would be roughly 0.2 eV higher for each positive charge and lower for each negative one, which can be 100% of them, and that isn't added. The few drawn atoms leave the zero of the shifts with a hole unsure by about 0.04 eV, or 8% of a shift of 0.5 eV. In five defects' cells, a cutoff of 600 eV or four k-points moved r²SCAN's shifts by at most 0.01 eV, or 2% of their mean size. Between gases, such shifts were within about 5% of those of PySCF with all electrons, though each metal had only two or three gases. No larger cell was tried, and no second code has repeated a film.", "lab_check": "Against hydroxyls' measured O 1s shifts in eight crystalline hydroxides and oxyhydroxides, r²SCAN's were 14% (0.16 eV) off on average, mostly too small, which passes our bar of 25%. LAK's and HSE06's were 12% off. In amorphous InGaZnO₄, ZnGa₂O₄ and ZnAl₂O₄, seven separations of O 1s from a metal's line, less the same in that metal's own oxide, were 92% (0.23 eV) off in r²SCAN, which misses that bar, though the sources themselves scatter by 0.1 to 0.3 eV. The shifts of metal–metal bonds in GaSe and InSe had the right sign and were 33% too small, but are too few for a test. No shift at a vacancy or a hydride was checked.", "series": "XPS shifts: oxygen vacancies in amorphous In–Ga–Zn oxide (In:Ga:Zn = 1:1:2)", "cell": {"name": "cell 4, site 83", "atoms_with_no_defect": "In18 Ga18 Zn36 O90", "side_Å": 12.73, "film's_density_g/cm³": 5.67}, "charge": "+2", "metals_about_the_vacant_site_in_the_perfect_film": "InGa2", "atoms_within_4_Å_of_the_defect_or_described_below,_by_their_numbers_in_this_cell,_xyz_in_Å": "the vacant site: 0.00 0.00 0.00; In 10: 1.77 -1.20 0.58; O 156: 2.31 -0.54 -1.37; O 119: -2.27 -0.69 1.61; O 152: 0.24 0.75 -2.85; O 78: 0.57 -2.11 2.04; Ga 30: 1.85 1.04 -2.13; O 133: 0.85 -2.79 -0.81; O 92: 1.90 2.25 -0.73; Ga 25: -2.20 1.10 1.80; Zn 47: -0.90 -2.50 -1.54; O 115: -2.84 -0.05 -1.28; O 150: -0.74 2.09 2.20; O 87: 2.68 0.49 1.66; Ga 21: -1.15 -1.79 2.65; Ga 22: -3.20 -1.24 0.03; O 83: -2.75 2.14 0.40; O 95: -2.18 -2.77 -0.14; Zn 64: 2.73 2.35 1.21; Zn 49: -0.62 2.43 -2.96", "about_this_form": ["The perfect film here is a lower form of the cell, to which the search for this defect led, though the drawn atoms are the first form's."], "atoms": [{"line": "O 1s of atom 156", "is": "the most changed O within 4 Å", "neighbours_(and_how_many_O_each_metal_has)": "Ga at 1.82 Å (4 O), In at 2.09 Å (5 O), In at 2.13 Å (5 O)", "from_the_defect_Å": 2.74, "in_the_perfect_film": "Ga at 1.81 Å (4 O), In at 2.04 Å (5 O), In at 2.17 Å (6 O)", "moved_from_there_Å": 0.19, "initial-state_shift_in_r²SCAN_eV": 0.11, "of_which_the_change_from_the_perfect_film_eV": 0.49, "shift_with_the_hole_eV": {"r²SCAN": 0.03, "LAK": 0.04, "HSE06": 0.07}}, {"line": "In 3d of atom 10", "is": "the most changed metal within 4 Å", "neighbours": "O at 2.10, 2.13, 2.14, 2.20 and 2.31 Å; nearest metal Ga at 3.01 Å", "from_the_defect_Å": 2.21, "in_the_perfect_film": "O at 2.08, 2.14, 2.17, 2.21, 2.27 and 2.37 Å; nearest metal Ga at 2.89 Å", "moved_from_there_Å": 0.22, "initial-state_shift_in_r²SCAN_eV": 0.5, "of_which_the_change_from_the_perfect_film_eV": 0.72, "shift_with_the_hole_eV": {"r²SCAN": 0.4, "LAK": 0.39, "HSE06": 0.47}}], "other_atoms_within_4_Å": {"columns": "the atom (and its neighbours), its distance from the defect in Å, its initial-state shift in r²SCAN, and the change in that from the perfect film, in eV", "rows": ["O 119 (Ga3) 2.86 1.01 0.40", "O 152 (InGaZn) 2.96 0.11 0.13", "O 78 (InGaZn) 2.99 0.17 0.26", "Ga 30 (4 O) 3.00 0.36 0.60", "O 133 (InZn3) 3.03 0.34 0.30", "O 92 (InGaZn2) 3.04 0.17 -0.07", "Ga 25 (4 O) 3.05 0.60 0.47", "Zn 47 (3 O) 3.07 0.84 0.23", "O 115 (Ga2Zn) 3.12 -0.37 0.09", "O 150 (Ga2Zn) 3.12 0.41 0.34", "O 87 (InGaZn) 3.19 -0.19 0.33", "Ga 21 (4 O) 3.40 0.08 0.04", "Ga 22 (4 O) 3.43 -0.02 0.04", "O 83 (Ga2Zn2, was Ga2Zn) 3.51 0.07 0.10", "O 95 (Ga2Zn) 3.53 0.14 0.11", "Zn 64 (4 O) 3.79 0.20 0.18", "Zn 49 (4 O) 3.88 0.15 0.02"]}, "initial-state_shifts_in_r²SCAN_of_the_cell's_89_O": {"mean_change_from_the_perfect_film_of_the_11_within_4_Å_eV": 0.23, "greatest_eV": {"here": 1.5, "at_the_same_sites_in_the_perfect_film": 0.66}, "number_over_+0.8_eV": {"here": 3, "at_the_same_sites_in_the_perfect_film": 0}}, "rough_addition_to_the_shifts_beside_the_defect_if_it_were_alone,_with_no_background_or_free_carriers,_as_a_point_charge_in_the_film's_calculated_static_permittivity_eV": 0.46, "mean_seconds_for_one_hole_on_16_vCPUs,_with_the_last_two_starting_from_r²SCAN's_orbitals": {"the start in PBEsol": 207, "r²SCAN": 332, "LAK": 336, "HSE06": 1904}, "run_times": ["r²SCAN ground state, with core levels and field gradients, in VASP, 2 runs (161 to 162 atoms): 534 to 654 s each on 16 vCPUs (AMD EPYC, Intel Xeon).", "single points with a core hole in r²SCAN, then LAK, then HSE06, in VASP, 2 runs (161 atoms): 2,778 to 2,785 s each on 16 vCPUs (Intel Xeon).", "LAK ground state, with core levels and field gradients, in VASP (161 atoms): 870 s on 16 vCPUs (AMD EPYC).", "HSE06 ground state, with core levels and field gradients, in VASP (161 atoms): 3,700 s on 16 vCPUs (AMD EPYC)."]}